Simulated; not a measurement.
{"formula": "Hf2ON2", "space_group": "P1", "property": "point defect", "of": {"defect": "Al on Hf's site", "site": ["Hf", "1a", 0.5329, 0.755, 0.7152]}, "method": {"name": "HSE06 supercell at one k-point, with the atoms held where r²SCAN left them after a search in PBEsol, and corrected for its size", "program": "VASP 6.6.1, with our DFT code for the band gap and the permittivities, and pydefect 0.10.1 for the correction"}, "notes": ["Only the nearest neighbours are listed, so longer bonds may be left out.", "The remaining notes are on the crystal's structure and ground state.", "The gap in r²SCAN is typically 20 to 30% too narrow, by our tests."], "caution": "Some of these results are doubtful; see the notes after them.", "values": {"host_band_gap_eV": 3.17, "stable_charges": null, "transition_levels": [{"charges": "0/-1", "above_valence_band_eV": null, "below_conduction_band_eV": null}]}, "structure": {"cell": {"a": 8.689, "b": 8.705, "c": 8.704, "alpha": 109.6, "beta": 109.45, "gamma": 109.24}, "sites": [["Hf", "1a", 0, 0, 0], ["Hf", "1a", 0.0036, 0.509, 0.5024], ["Hf", "1a", 0.0485, 0.2622, 0.7332], ["Hf", "1a", 0.2193, 0.4714, 0.1884], ["Hf", "1a", 0.2426, 0.21, 0.4716], ["Hf", "1a", 0.2614, 0.7278, 0.9696], ["Hf", "1a", 0.2842, 0.9717, 0.7633], ["Hf", "1a", 0.4716, 0.1842, 0.2251], ["Hf", "1a", 0.4976, 0.427, 0.9391], ["Hf", "1a", 0.5028, 0.9376, 0.4332], ["Hf", "1a", 0.5329, 0.755, 0.7152], ["Hf", "1a", 0.7135, 0.4679, 0.6879], ["Hf", "1a", 0.7543, 0.712, 0.4826], ["Hf", "1a", 0.7638, 0.2411, 0.983], ["Hf", "1a", 0.7929, 0.9817, 0.2628], ["Hf", "1a", 0.966, 0.6921, 0.2267], ["O", "1a", 0.2181, 0.737, 0.2147], ["O", "1a", 0.2675, 0.2728, 0.2509], ["O", "1a", 0.4764, 0.4942, 0.7071], ["O", "1a", 0.5198, 0.995, 0.7045], ["O", "1a", 0.7063, 0.6915, 0.2039], ["O", "1a", 0.7351, 0.9845, 0.0087], ["O", "1a", 0.7841, 0.9939, 0.5165], ["O", "1a", 0.9798, 0.4867, 0.7519], ["N", "1a", 0.0088, 0.2545, 0.4631], ["N", "1a", 0.023, 0.7732, 0.5079], ["N", "1a", 0.0232, 0.9498, 0.2317], ["N", "1a", 0.2067, 0.9504, 0.9643], ["N", "1a", 0.2442, 0.1803, 0.7019], ["N", "1a", 0.2885, 0.71, 0.7361], ["N", "1a", 0.2988, 0.4987, 0.9874], ["N", "1a", 0.4777, 0.6789, 0.4401], ["N", "1a", 0.4879, 0.1847, 0.4888], ["N", "1a", 0.5248, 0.9567, 0.2013], ["N", "1a", 0.5279, 0.2348, 0.0209], ["N", "1a", 0.7202, 0.4496, 0.4306], ["N", "1a", 0.7634, 0.4649, 0.9413], ["N", "1a", 0.7921, 0.7531, 0.7483], ["N", "1a", 0.9758, 0.2032, 0.9232], ["N", "1a", 0.9959, 0.4529, 0.2464]], "relaxed_in": "r²SCAN", "starting_structure": "a calculated one from the Materials Project"}, "ground_state": {"method": "r²SCAN", "program": "our DFT code", "energy_above_hull_meV_per_atom": 0, "magnetic_order": "none"}, "notes_on_the_results": {"notes": ["Charges from +1 to −1 were calculated, in a supercell of 80 atoms whose images lie 10.0 Å apart. There, at one mean-value k-point, away from Γ, VASP relaxed twelve defect structures with PBEsol, and then, with r²SCAN, the best at each charge that the defect held. A relaxation stops, often at its first step in the second functional, once it is predicted to gain under 4 meV more in the first or 8 meV in the second, and that gain is counted. One that runs out of steps may have up to 50 meV left. The size correction (after Kumagai and Oba) uses a static permittivity of 23 to 25 by axis. Of three sites it is on the one that is lowest at a charge of −1, by 0.26 and 0.46 eV in PBEsol. Its other charges were started only there, and on another site its levels may differ. Of the 16 sites that Hf has, only three were calculated.", "VASP then ran HSE06 on two of the defect's structures and on the perfect cell, with the atoms held. Those are the states that were stable in r²SCAN or might become so, and the hybrid hasn't tested any other charge. The valence-band top is the perfect cell's highest level, moved by r²SCAN's step from its k-point to the true top, and the gap of 3.2 eV is HSE06's by our DFT code. These values leave out spin–orbit coupling, which hardly changes the ground state's gap.", "The study in r²SCAN has these doubts. A hole traps itself beside it by 0.31 eV, and in the perfect crystal by perhaps 0.23 eV, so the defect hardly binds it, and the energy and levels at a charge of 0 aren't counted. The hybrid ran only on its structures, so a level beside a charge of 0 isn't settled here either.", "As the Fermi level rises through the gap, the defect's charge seems to go from 0 to −1. (0/−1) isn't settled: at a charge of 0, the study in r²SCAN, with self-interaction taken out, traps its hole, and the hybrid binds it less than that study does, and by under 0.6 eV if at all, on a structure from that study. It isn't known whether the defect can turn positive.", "Counting from the valence-band top, the study from r²SCAN's energies, in the same gap, has (0/−1) at 0.31 eV. That study's energy at a charge of 0 isn't plain r²SCAN's, whose self-interaction tends to spread a carrier. The trapped hole's energy is taken from its orbital, as calculated in the same structure without that carrier. Not all of that study's levels are settled.", "At a charge of −1, it has 3 N at 1.93 to 2.04 Å and 2 O at 1.97 to 2.24 Å, where Hf had 3 N at 2.09 to 2.18 Å and 3 O at 2.13 to 2.21 Å (of which 1 O is now 2.81 Å away), and lies 0.3 Å off the site.", "With self-interaction taken out, the study in r²SCAN traps a hole 0.31 eV from the valence-band top, at a charge of 0. Methods can differ by half an eV or more on such a carrier, even on one structure.", "These further numbers aren't settled. A state at a charge of 0 isn't counted, since a carrier is bound less than in r²SCAN with its self-interaction taken out. If it is counted, then by HSE06's own states, at 0 and −1, (0/−1) lies 0.27 eV above the valence-band top. The energy of so spread a hole depends on the cell. At its one k-point, the perfect crystal's highest filled level lies 0.08 eV below the valence-band top, and the hole gains up to 0.13 eV by exchange with itself.", "No starting structure put a second hole into the first one's distortion, so a state with two may lie lower than any here, which would deepen its level or add one.", "HSE06 often makes so wide a gap too narrow, by a few tenths of an eV or, in the widest, by over 2 eV, so levels may lie further from one edge or both than is given, and one just inside the true gap may be missed.", "Another form of this crystal is 2 meV per atom lower, so this one may be unstable to a distortion that this supercell can't hold."], "on_the_method": {"known_error": "Only two deep acceptors' levels were checked, which were 0.06 and 0.13 eV deeper than measured."}}, "run_times": {"this_property": ["Our DFT code, r²SCAN single point (40 atoms, 3×3×3 k-mesh): 23 s on 16 vCPUs (AMD EPYC).", "Our DFT code, HSE06 single point with band energies (40 atoms, 3×3×3 k-mesh, bands at 1 k-point): 13 min on 32 vCPUs (Intel Xeon).", "Our DFT code, r²SCAN single point with band energies (40 atoms, 48 k-points, bands at 4 k-points): 51 s on 16 vCPUs (AMD EPYC).", "Our DFT code, r²SCAN DFPT Γ-point phonons, permittivity and Born charges with their ground state (40 atoms, 3×3×3 k-mesh, further k-points of its own for the field's response): 11 min on 16 vCPUs (AMD EPYC).", "pydefect, finite-size charge corrections, 20 runs: 2 to 3 s each on 4 vCPUs, summing to 50 s.", "Its runs, timed or not, include those on the perfect crystal, and the semilocal search for the defect's structures."]}}